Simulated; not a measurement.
{"formula": "K2NiF5", "space_group": "P4/mmm", "property": "Bader charges", "method": {"name": "r²SCAN+U (U = 2.4 eV on Ni), with Bader's analysis of the density", "program": "our DFT code", "known_error": "In our tests on over 100 crystals, our DFT code's and VASP's mean charges of an element differed by 0.01 e in the median, and by about 0.3 e at most, in perchlorates, where our DFT code's match a calculation with all the electrons."}, "notes": ["Sites are numbered by element in the order of the structure's list, and are given only where an element's atoms differ by 0.05 e or more.", "A Bader charge is not an oxidation state: in a salt it's usually smaller, and in an alloy it also counts how the atoms share the space.", "Our own script averages the atoms' charges, and gives any maximum of the density on a bond between two like atoms of a non-metal or metalloid to those atoms.", "The remaining notes are on the crystal's structure and ground state.", "In our tests on five chlorides and bromides, the gap in r²SCAN with a U was up to 1.5 eV too narrow. We have tested no fluoride, whose gap may be several eV too narrow.", "r²SCAN+U can choose the wrong magnetic order, or give one to a crystal that really has none."], "values": {"mean_charges_e": {"K": 0.91, "Ni": 1.71, "F": -0.71}, "charges_of_unlike_sites_e": {"F1": -0.76, "F2": -0.69}, "mean_basin_volumes_Å3": {"K": 19.1, "Ni": 6.9, "F": 14.6}}, "structure": {"cell": {"a": 5.714, "c": 3.937}, "sites": [["K", "2e", 0, 0.5, 0.5], ["Ni", "1a", 0, 0, 0], ["F", "1b", 0, 0, 0.5], ["F", "4j", 0.2246, 0.2246, 0]], "relaxed_in": "r²SCAN+U (U = 2.4 eV on Ni)", "starting_structure": "a calculated one, made by putting other elements into a structure from the Materials Project or the Crystallography Open Database and relaxing it with the learned potential PET-OMat"}, "ground_state": {"method": "r²SCAN+U", "program": "our DFT code", "energy_above_hull_meV_per_atom": 1, "magnetic_order": "antiferromagnetic"}, "notes_on_the_results": {"notes": ["The basins leave out 8% of the cell, where the density is under 0.001 electrons per bohr³."]}, "run_times": {"this_property": ["Our DFT code, r²SCAN+U single point with Bader charges (16 atoms, 192 k-points, spin-polarised): 17 s on 16 vCPUs (Intel Xeon)."]}}